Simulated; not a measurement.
{"material": "amorphous SiO₂/largely crystalline HfO₂ with an oxide layer of Ti", "family": "dipole layers between amorphous silica and largely crystalline hafnia", "design": {"dopant": "Ti", "codopant": null, "share": 50}, "added_cations_1e14_per_cm2": {"Ti": 7.26}, "method": "Learned potentials made this structure. NEP89 quenched the two films, and PET-MAD relaxed them, and then, with every mass set to 25 u, melted the middle of the stack at 5000 K, held it at 3200 K for 4.5 ps, cooled it to 1400 K in 9 ps and then to 100 K, and relaxed it. r²SCAN at 500 eV (PAW, Γ point, dipole correction) then relaxed it for up to 12 steps, towards 0.12 eV/Å. Atoms tagged 0 stayed where the potentials put them, and those tagged 2 moved as one body. The undoped stacks' and crystalline oxides' values were calculated beforehand in the DFT code, with the same PAW files. A threshold shift is the vacuum step of a blank, which is the same stack with a layer of HfO₂, less this stack's.", "check_against_measurements": "This method missed its check: for six elements, differences between mean shifts were 0.32 V off, where 0.25 was allowed and predicting no change gives 0.44. That supports a large change's direction, and not its size. The other quantities are unchecked. Measured with Ti alone, in other stacks: about +0.25 V for 1 nm of its oxide (Maeng et al., Applied Physics Letters 96, 082905, 2010).", "limits": "There is no silicon channel, gate metal or fixed charge, and the layer was put at the interface by hand. The potentials have no explicit long-range electrostatics. PET-MAD's energies favour large dipoles more than r²SCAN's do, so it probably exaggerates differences between layers. The slab's free faces can set its gap. The melt's height is fixed by an assumed volume for each oxide, which the added thickness mostly repeats.", "note": "This is one small glass. Its step scatters from glass to glass by 0.6 to 1.2 V, depending on the layer, so only the mean of many is a prediction. A state's shares are as the DFT code divides it among the atoms, and another division would give other shares.", "zero_of_the_shifts": "The blank only adds HfO₂ to HfO₂, which should shift nothing, yet its vacuum step lies 0.26 ± 0.05 V from that of the stack with no layer, for an unknown cause. So the zero of these shifts is unsure by about that much, and those from the blank were mostly more negative than the measured ones. This layer's mean shift is negative from the blank and positive from the stack with no layer, so the calculation doesn't show which way it moves a threshold.", "threshold_shift_of_all_cells_V": {"mean": -0.029, "standard_error": 0.062, "cells": 127, "mean_from_the_stack_with_no_layer": 0.234}, "r2SCAN": {"vacuum_step_hafnia_less_silica_eV": -1.598, "slab_gap_eV": 3.154, "highest_filled_state_shares": {"O": 0.95, "Si": 0.0, "Hf": 0.04, "Ti": 0.01}, "lowest_empty_state_shares": {"O": 0.19, "Si": 0.0, "Hf": 0.02, "Ti": 0.78}, "threshold_shift_V": 0.027, "largest_force_left_eV_per_angstrom": 0.073, "dopants": {"Ti": {"effective_coordination_number": 4.35, "oxygen_bond_angstrom": 1.862, "share_of_its_oxygens_on_Si": 0.36, "share_of_its_oxygens_on_Hf": 0.5}}, "Si_O_Si_bridges": 42, "oxygens_on_one_Si": 12, "O_O_bonds": 0}, "structure_from_the_learned_potentials": {"cell_angstrom": [10.5, 10.5, 29.0], "elements": "O Si Si O O Si Si O O Si O O O O O O Si Si O O O O O Si O O O O O Si O O Si Si Si O O O O O Si O Si O O Si O Si O O O O O O Si Si Si O Si O Si O O O O O Si Si Si O O O O O O O Hf O O Hf Hf O Hf O Hf O O Hf O O O Hf O O Hf O Hf O O Hf O O O O Hf O O O Hf Hf O O O Hf O Hf O Hf O O O Hf O Hf O Hf O O O Hf O O Hf O O Hf O Hf O O O Hf O O Ti O Ti O Ti O O O O O O Ti Ti O O O O Ti O Ti O O O Ti", "tags": "011101101001001000001100111100000101100011010011010001100011010011011000122121121211212112122221111211222212211222212111211221121211122122112122111111111111111111111111", "positions_angstrom": [[3.617, 1.126, 7.436], [0.632, 4.075, 12.128], [7.526, 0.658, 11.648], [8.084, 1.245, 10.238], [2.63, 7.328, 5.609], [6.68, 4.86, 10.935], [1.51, 1.254, 10.809], [6.095, 4.151, 5.846], [7.376, 7.509, 12.971], [1.507, 3.139, 6.232], [9.418, 0.23, 6.063], [1.885, 8.177, 10.055], [2.141, 4.634, 5.993], [0.182, 6.115, 6.055], [6.061, 3.453, 10.323], [10.441, 2.784, 5.899], [6.279, 2.517, 6.036], [1.749, 6.162, 6.385], [7.219, 9.412, 6.914], [8.988, 1.961, 7.986], [2.009, 10.342, 11.468], [8.213, 1.493, 12.879], [2.459, 2.173, 5.335], [8.832, 9.543, 7.015], [3.832, 2.544, 13.181], [4.23, 8.55, 11.003], [9.318, 7.346, 11.13], [2.167, 7.953, 12.719], [9.32, 8.074, 6.619], [2.61, 7.685, 8.705], [4.846, 8.746, 6.376], [6.202, 2.205, 7.635], [6.778, 5.261, 6.836], [8.541, 8.303, 12.195], [9.443, 6.507, 6.991], [0.214, 1.033, 9.889], [5.914, 0.761, 11.85], [1.699, 2.822, 7.827], [9.465, 6.393, 8.622], [7.808, 2.2, 5.584], [9.66, 8.773, 14.883], [5.893, 6.304, 10.672], [3.26, 8.761, 6.152], [0.256, 5.09, 10.864], [5.09, 1.649, 5.32], [9.194, 1.832, 6.361], [2.803, 1.682, 9.925], [2.604, 8.794, 11.388], [9.324, 9.931, 8.514], [8.212, 5.018, 10.465], [3.969, 6.852, 9.018], [2.619, 8.9, 7.63], [6.53, 4.688, 8.336], [0.739, 8.52, 15.285], [2.966, 3.669, 13.965], [3.077, 2.262, 8.463], [6.088, 8.315, 7.282], [6.265, 6.781, 6.792], [9.488, 5.982, 10.238], [1.101, 2.538, 11.739], [3.602, 1.123, 5.805], [9.526, 8.999, 13.302], [8.343, 5.433, 6.492], [1.749, 6.509, 7.993], [7.89, 9.587, 11.48], [9.844, 4.003, 13.127], [5.746, 3.326, 8.713], [9.272, 0.912, 9.194], [5.07, 7.53, 10.002], [5.972, 8.356, 8.915], [3.092, 10.142, 5.302], [4.138, 3.494, 8.563], [5.681, 0.759, 14.753], [0.347, 7.838, 21.674], [0.396, 9.589, 23.629], [4.003, 8.077, 18.461], [1.761, 9.587, 22.154], [9.041, 9.891, 15.928], [6.308, 2.644, 19.913], [7.01, 2.581, 22.173], [0.182, 7.855, 19.553], [5.599, 0.836, 21.684], [5.629, 4.292, 16.068], [8.97, 0.89, 17.94], [9.602, 4.332, 23.265], [9.68, 5.307, 16.866], [8.454, 9.585, 23.694], [0.344, 4.185, 19.572], [9.177, 7.292, 15.318], [8.121, 4.33, 21.886], [3.985, 4.664, 14.756], [7.01, 6.082, 22.172], [3.197, 9.586, 23.689], [8.456, 6.085, 23.694], [1.761, 2.586, 22.152], [6.627, 9.547, 20.027], [5.624, 7.716, 19.575], [1.044, 0.435, 15.169], [6.298, 6.019, 15.281], [7.013, 9.583, 22.168], [3.907, 0.495, 19.004], [1.568, 4.73, 17.921], [5.64, 2.581, 23.645], [5.595, 4.33, 21.686], [1.76, 6.088, 22.154], [2.876, 7.838, 21.87], [6.364, 0.085, 17.666], [8.125, 7.833, 21.881], [9.6, 7.834, 23.264], [5.639, 4.507, 19.396], [6.898, 6.038, 19.954], [5.596, 7.826, 21.686], [8.455, 2.58, 23.698], [9.602, 0.834, 23.263], [5.641, 6.079, 23.645], [2.631, 9.641, 18.29], [0.345, 4.336, 21.673], [5.715, 0.801, 19.538], [9.589, 5.977, 19.577], [9.417, 2.844, 19.735], [0.397, 2.587, 23.63], [0.642, 3.907, 16.231], [6.916, 4.601, 17.768], [4.343, 4.335, 23.267], [5.64, 9.583, 23.635], [8.234, 6.115, 18.111], [1.61, 6.144, 20.057], [2.879, 0.835, 21.868], [1.649, 9.355, 20.032], [4.344, 7.834, 23.267], [9.494, 7.831, 17.807], [1.507, 7.634, 17.857], [10.424, 1.15, 19.455], [2.874, 4.339, 21.87], [0.396, 6.085, 23.631], [8.262, 9.526, 17.971], [0.35, 0.841, 21.672], [4.345, 0.834, 23.265], [3.421, 10.278, 16.399], [1.478, 2.548, 20.066], [8.127, 0.833, 21.878], [2.932, 6.161, 18.485], [3.198, 2.586, 23.681], [3.198, 6.088, 23.686], [6.187, 6.258, 13.525], [4.394, 4.878, 17.758], [2.377, 9.661, 14.933], [2.034, 4.629, 12.913], [4.736, 0.969, 13.221], [1.344, 5.824, 15.372], [0.903, 0.051, 17.82], [4.363, 6.05, 19.951], [5.014, 2.417, 16.855], [3.174, 7.884, 15.232], [6.647, 4.728, 12.555], [2.869, 6.72, 13.976], [5.099, 0.734, 16.449], [9.672, 2.493, 15.392], [9.466, 9.572, 19.65], [4.474, 6.691, 13.159], [6.969, 7.766, 18.053], [10.329, 0.974, 16.447], [3.467, 10.23, 13.589], [8.532, 2.922, 13.99], [0.452, 2.448, 17.583], [7.092, 3.393, 14.938], [1.953, 3.056, 15.034], [0.232, 6.898, 16.323]]}, "structure_after_r2SCAN": {"cell_angstrom": [10.5, 10.5, 29.0], "elements": "O Si Si O O Si Si O O Si O O O O O O Si Si O O O O O Si O O O O O Si O O Si Si Si O O O O O Si O Si O O Si O Si O O O O O O Si Si Si O Si O Si O O O O O Si Si Si O O O O O O O Hf O O Hf Hf O Hf O Hf O O Hf O O O Hf O O Hf O Hf O O Hf O O O O Hf O O O Hf Hf O O O Hf O Hf O Hf O O O Hf O Hf O Hf O O O Hf O O Hf O O Hf O Hf O O O Hf O O Ti O Ti O Ti O O O O O O Ti Ti O O O O Ti O Ti O O O Ti", "tags": "011101101001001000001100111100000101100011010011010001100011010011011000122121121211212112122221111211222212211222212111211221121211122122112122111111111111111111111111", "positions_angstrom": [[3.617, 1.126, 7.436], [0.752, 4.002, 12.047], [7.664, 0.555, 11.549], [8.186, 1.278, 10.214], [2.63, 7.328, 5.609], [6.729, 4.835, 10.886], [1.562, 1.188, 10.772], [6.095, 4.151, 5.846], [7.472, 7.535, 12.932], [1.507, 3.139, 6.232], [9.418, 0.23, 6.063], [1.925, 8.136, 10.094], [2.141, 4.634, 5.993], [0.182, 6.115, 6.055], [6.074, 3.433, 10.316], [10.441, 2.784, 5.899], [6.279, 2.517, 6.036], [1.749, 6.162, 6.385], [7.219, 9.412, 6.914], [8.988, 1.961, 7.986], [2.032, 10.294, 11.463], [8.367, 1.325, 12.803], [2.459, 2.173, 5.335], [8.832, 9.543, 7.015], [4.051, 2.447, 12.936], [4.282, 8.516, 11.008], [9.423, 7.217, 11.117], [2.278, 7.967, 12.784], [9.32, 8.074, 6.619], [2.61, 7.685, 8.705], [4.846, 8.746, 6.376], [6.202, 2.205, 7.635], [6.778, 5.261, 6.836], [8.665, 8.237, 12.11], [9.443, 6.507, 6.991], [0.302, 0.986, 9.808], [6.052, 0.623, 11.65], [1.699, 2.822, 7.827], [9.465, 6.393, 8.622], [7.808, 2.2, 5.584], [9.859, 8.57, 14.72], [5.955, 6.279, 10.614], [3.26, 8.761, 6.152], [0.321, 4.978, 10.783], [5.09, 1.649, 5.32], [9.194, 1.832, 6.361], [2.856, 1.639, 9.913], [2.677, 8.772, 11.403], [9.324, 9.931, 8.514], [8.267, 4.931, 10.416], [3.969, 6.852, 9.018], [2.619, 8.9, 7.63], [6.53, 4.688, 8.336], [0.929, 8.287, 15.139], [3.156, 3.534, 13.731], [3.077, 2.262, 8.463], [6.088, 8.315, 7.282], [6.265, 6.781, 6.792], [9.547, 5.884, 10.193], [1.134, 2.444, 11.713], [3.602, 1.123, 5.805], [9.714, 8.91, 13.168], [8.343, 5.433, 6.492], [1.749, 6.509, 7.993], [8.078, 9.509, 11.332], [10.032, 3.954, 13.133], [5.746, 3.326, 8.713], [9.34, 0.912, 9.161], [5.096, 7.501, 9.985], [5.972, 8.356, 8.915], [3.092, 10.142, 5.302], [4.138, 3.494, 8.563], [5.935, 0.584, 14.501], [0.692, 7.452, 21.424], [0.74, 9.203, 23.379], [4.279, 7.725, 18.229], [2.106, 9.201, 21.904], [9.254, 9.641, 15.801], [6.596, 2.276, 19.654], [7.355, 2.194, 21.922], [0.478, 7.475, 19.324], [5.944, 0.449, 21.434], [5.815, 4.05, 15.858], [9.242, 0.553, 17.823], [9.947, 3.945, 23.014], [9.883, 5.036, 16.536], [8.799, 9.199, 23.444], [0.647, 3.758, 19.304], [9.377, 7.072, 15.082], [8.466, 3.944, 21.636], [4.159, 4.504, 14.574], [7.355, 5.695, 21.922], [3.542, 9.199, 23.438], [8.801, 5.699, 23.444], [2.106, 2.2, 21.901], [6.973, 9.186, 19.745], [5.905, 7.348, 19.331], [1.261, 0.185, 15.01], [6.456, 5.847, 15.224], [7.358, 9.196, 21.918], [4.193, 0.09, 18.834], [1.818, 4.436, 17.64], [5.985, 2.195, 23.394], [5.94, 3.944, 21.436], [2.105, 5.701, 21.904], [3.221, 7.452, 21.62], [6.632, -0.232, 17.402], [8.47, 7.446, 21.63], [9.945, 7.447, 23.014], [5.919, 4.138, 19.16], [7.199, 5.673, 19.709], [5.941, 7.44, 21.435], [8.8, 2.194, 23.447], [9.947, 0.448, 23.013], [5.986, 5.693, 23.395], [2.923, 9.302, 18.017], [0.69, 3.95, 21.422], [6.008, 0.439, 19.281], [9.905, 5.571, 19.276], [9.733, 2.425, 19.631], [0.742, 2.2, 23.38], [0.856, 3.663, 15.978], [7.157, 4.271, 17.527], [4.688, 3.948, 23.016], [5.985, 9.197, 23.385], [8.491, 5.767, 17.864], [1.923, 5.769, 19.816], [3.224, 0.449, 21.618], [1.954, 8.99, 19.778], [4.688, 7.448, 23.016], [9.746, 7.504, 17.599], [1.76, 7.314, 17.631], [10.734, 0.74, 19.322], [3.22, 3.953, 21.62], [0.741, 5.699, 23.38], [8.503, 9.186, 17.825], [0.694, 0.454, 21.422], [4.69, 0.447, 23.014], [3.66, 10.06, 16.169], [1.822, 2.16, 19.812], [8.472, 0.447, 21.627], [3.205, 5.835, 18.246], [3.543, 2.2, 23.431], [3.543, 5.702, 23.435], [6.331, 6.224, 13.488], [4.631, 4.527, 17.544], [2.557, 9.45, 14.677], [2.214, 4.525, 12.721], [4.915, 0.847, 13.03], [1.582, 5.6, 15.162], [1.214, -0.172, 17.643], [4.66, 5.694, 19.713], [5.273, 2.125, 16.652], [3.38, 7.7, 15.184], [6.74, 4.722, 12.507], [3.034, 6.575, 13.913], [5.358, 0.455, 16.195], [9.891, 2.207, 15.238], [9.773, 9.188, 19.464], [4.611, 6.612, 13.064], [7.23, 7.409, 17.81], [10.537, 0.727, 16.343], [3.682, 10.086, 13.378], [8.767, 2.734, 13.885], [0.621, 2.251, 17.402], [7.309, 3.205, 14.765], [2.146, 2.836, 14.752], [0.433, 6.661, 16.097]]}, "run_times": ["melt and quench of 2 cells with the learned potential PET-MAD, 64 runs (168 atoms): 2,288 to 5,323 s each on 4 vCPUs (AMD EPYC, Intel Xeon).", "r²SCAN relaxation, 128 runs (168 atoms): 71 to 881 s each on 16 vCPUs (AMD EPYC, Intel Xeon).", "HSE06 single point, 4 runs (168 atoms): 429 to 846 s each on 16 vCPUs (AMD EPYC, Intel Xeon)."]}